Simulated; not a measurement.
{"formula": "GaTe", "space_group": "P6_3/mmc", "property": "self-trapping of a carrier as a small polaron", "of": {"carrier": "hole"}, "method": {"name": "r²SCAN+rVV10 supercell at one k-point, searched from several distortions in PBEsol, with the carrier's self-interaction avoided by taking its energy from an orbital of the distorted, neutral cell and its forces from a run with a twentieth of it", "program": "VASP 6.6.1, with our DFT code for the permittivities", "known_error": "In 34 cases in oxides and halides, of which only three were free holes, it agreed with measurement on whether a carrier traps itself."}, "notes": ["A starting distortion around a single atom was calculated for Te and Ga.", "The values leave out spin–orbit coupling.", "The remaining notes are on the crystal's structure and ground state.", "Without spin–orbit coupling, a narrow gap in r²SCAN+rVV10 of a compound of Sb, Te, Hg or Tl can be too wide as well as too narrow."], "structure": {"cell": {"a": 4.068, "c": 16.986}, "sites": [["Ga", "4f", "1/3", "2/3", 0.1786], ["Te", "4f", "1/3", "2/3", 0.6044]], "relaxed_in": "r²SCAN+rVV10", "starting_structure": "a calculated one from the Materials Project"}, "values": {"trapping_energy_eV": 0.0}, "ground_state": {"method": "r²SCAN+rVV10", "program": "our DFT code", "energy_above_hull_meV_per_atom": 0, "magnetic_order": "none"}, "notes_on_the_results": {"notes": ["The supercell has 56 atoms, and its images lie 10.8 Å apart. In that cell, at one mean-value k-point, away from Γ, VASP relaxed five starting distortions with PBEsol, in which none bound the hole, and then the likeliest of them with r²SCAN+rVV10. In r²SCAN+rVV10, at that k-point, the undistorted cell's highest filled orbital is 64% on Te and 36% on Ga, counting only what lies within spheres about the atoms.", "No self-trapped hole was found. From the likeliest starting structure it spread too far to count as localised in both functionals, even when the forces that it exerts on the atoms were artificially increased. So the trapping energy is given as 0. A large polaron, wider than the cell, isn't ruled out."]}, "run_times": {"this_property": ["Our DFT code, r²SCAN single point, 2 runs (8 atoms): 8 s (72 k-points) and 10 s (243 k-points) on 4 vCPUs (AMD EPYC).", "Our DFT code, r²SCAN single point with band energies, 3 runs (8 atoms, 128 k-points): from 9 s (bands at 10 k-points) to 18 s (bands at 79 k-points) on 4 vCPUs (AMD EPYC), summing to 37 s.", "Our DFT code, r²SCAN DFPT Γ-point phonons, permittivity and Born charges with their ground state (8 atoms, 128 k-points, 432-point k-mesh for the density and further k-points of its own for the field's response): 47 s on 16 vCPUs (AMD EPYC).", "pydefect, finite-size charge corrections: 3 s on 4 vCPUs (Intel Xeon)."]}}